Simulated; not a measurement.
{"fragment": "Rh(C2H4)2Cp", "formula": "RhC9H13", "covered_by": "NH*, 14 in the cell, or 7.9 a nm²", "abbreviations": {"Cp": "cyclopentadienyl, C5H5"}, "face": "Rh(211)", "about": "Part of a network of reactions for the thermal atomic layer deposition of Rh on itself. The slab was cut from the crystal at rev-vdW-DF2's lattice (a = 3.811 Å), and is 8.4 Å thick, with its lowest 50% of atoms held. It has (111) terraces three atoms wide, between (100) steps. In rev-vdW-DF2's tests of this slab with Cl, CO and an adatom, a finer k-mesh than the energies' moved an energy of adsorption by up to 0.02 eV (1.3%), a wider cell (where the site was the same) by 0.006 eV (0.4%), and more held layers by 0.03 eV (1.7%), where the percentages are of those energies' mean size. The clean slab has no moment in rev-vdW-DF2, but r²SCAN+rVV10 has a magnetic state that is 2 meV an atom lower, which isn't used.", "method": "Plane-wave PAW DFT in our DFT code. rev-vdW-DF2 made the structures and vibrations, from starts that learned potentials proposed, and r²SCAN+rVV10, optB88-vdW and RPBE are single points on those structures. optB88-vdW is close kin to rev-vdW-DF2, so their agreement shows little. RPBE has no dispersion, so it binds large fragments too weakly, to the slab and to each other. A star marks what is adsorbed. Energies are electronic, with no zero-point energy unless they say so. PET-MAD ran with D3 dispersion. The slab is Rh120, with its lowest 60 atoms held, in a cell of 1.78 nm² by 27.5 Å, with a dipole correction. Its k-mesh is 2×2 shifted for structures and 2×2 shifted for energies, which are extrapolated from a Gaussian smearing of 0.2 eV. Each energy had a search for lower electronic states. rev-vdW-DF2's also tested for a magnet, and the other methods have spin only where it found one. In a bond or a structure the slab's atoms are marked (s) and the layer's (l), and z is from the slab's highest atom under the layer alone. Atoms count as bonded within 1.22 times the sum of their covalent radii plus 0.1 Å, and hollows of different stacking aren't told apart. Wavenumbers are with the slab held still, so by the reduced mass the stretch of a bond to one of its atoms is too low, by up to about half where that atom is much the lighter. The layer is held still too, so the stretch of a heavy atom's bond to one of its light atoms can be several times too low. The layer's copies are spectators, and whatever the equation names is added to them. Every structure has that same count, which stay whole on the slab but are arranged anew, and its energy is taken against the layer alone, as its own search arranged it, which needn't be the lowest way. What is added can squeeze the spectators into the rest of a small cell, which can cost more than on a wide face at this coverage. Only a metal atom that is added, bare or in a complex, may bond to spectators, and not if one of its ligands is their like. Any other bond to one counts as another species, and so as another step. Whether such a layer would form, or last at a process's temperature, isn't tested here.", "the_layer_alone_in_rev-vdW-DF2": {"copies_by_their_bonds": {"N to 3 Rh": 10, "N to 4 Rh": 4}}, "known_errors": ["Against 9 binding energies of H, O and small molecules on Ru, Rh and Ir, derived from measurements, the mean absolute error was 0.33 eV (29% of the mean size) in rev-vdW-DF2, 0.49 (43%) in r²SCAN+rVV10, 0.33 (29%) in optB88-vdW and 0.29 (25%) in RPBE. In rev-vdW-DF2, all of them were too strong. RPBE's error is mostly that of NH₃ and two alkanes, which it binds too weakly or not at all. In rev-vdW-DF2, 7 differences between them of over 0.2 eV (0.61 on average) were 25% off, and 100% had the right sign. So rev-vdW-DF2 missed our pass mark (0.2 eV and 25%, with differences under 50% off and 85% right in sign). Trends between faces are barely tested. No measured case had a halogen, a precursor or a large ligand, or was on Mo or a compound.", "In all 26 whole reactions that were checked against tabulated enthalpies (of metal halides, carbonyls and RuO₄), all four methods put the way from the gaseous precursor to the film too far uphill, by a mean 1.6 to 1.9 eV a molecule (47% to 57% of the mean size). Their spread doesn't show this error, and how it's shared among the steps is unknown.", "That check is of clean faces. Among spectators only two values were checked, water's binding among O on Ru and CO's barrier to burning among O on Rh (with 0.44 of a layer, against the measured 0.5), and the mean absolute error was 0.18 eV (20% of the mean size) in rev-vdW-DF2, 0.33 (37%) in r²SCAN+rVV10, 0.18 (21%) in optB88-vdW and 0.27 (30%) in RPBE. These are too few for a pass.", "A lower arrangement may exist. A fragment that is no step's reactant has seldom had such a start.", "Of 161 random states and tops on covered faces, a search twice as long from another seed found one lower by over 0.1 eV for 29 (18%), by 1.12 eV at most, and only a higher one for 25. It found one for 1 of the 2 that had none.", "In 14 random cases with no spin in the narrower cells, VASP's r²SCAN+rVV10 gave the saddles' heights over their two ends within 0.008 eV of this program's on average (1.0% of their mean size), and 0.04 eV at worst."], "search": "The learned potential PET-MAD relaxed 56 starts, and then 48 changes to the lowest. The starts brought the free molecule down onto the layer or into a hole in it, or took its poses from the clean face, so a lower form may lie behind a barrier. One more had DFT's state on the clean face, held while the spectators settled. Some were set aside, as two spectators came within bonding distance (7 starts). Another learned potential relaxed the lowest again. DFT relaxed 5 of the proposed structures.", "reaction": "Rh(C2H4)2Cp(g) → Rh(C2H4)2(Cp)*", "its_energy_eV": {"covered": {"rev-vdW-DF2": -0.86, "r²SCAN+rVV10": -1.07, "optB88-vdW": -1.04, "RPBE": 0.3, "range": "1.37 eV, 168% of their mean size (0.21 eV without RPBE)", "signs": "differ, but only by RPBE's"}, "clean": {"rev-vdW-DF2": -2.97, "r²SCAN+rVV10": -3.5, "optB88-vdW": -2.9, "RPBE": -0.26}}, "rise_from_the_clean_face_eV": {"rev-vdW-DF2": 2.11, "r²SCAN+rVV10": 2.42, "optB88-vdW": 1.86, "RPBE": 0.57, "range": "1.85 eV, 106% of their mean size (0.56 eV without RPBE)", "signs": "agree"}, "in_rev-vdW-DF2": {"bonded": "it lies clear of the slab", "bonded_on_the_clean_face": "Rh to 5 Rh; C to 1 Rh (×5)", "bonds_to_the_slab_Å": "none, and the nearest contact is 3.09 Å", "own_bonds_Å": {"Rh1–C2": 2.13, "Rh1–C5": 2.14, "C2–C5": 1.42, "Rh1–C8": 2.12, "Rh1–C11": 2.14, "C8–C11": 1.42, "Rh1–C14": 2.28, "Rh1–C16": 2.28, "C14–C16": 1.41, "Rh1–C18": 2.25, "C16–C18": 1.44, "Rh1–C20": 2.27, "C18–C20": 1.42, "Rh1–C22": 2.22, "C14–C22": 1.44, "C20–C22": 1.44}, "bader_charge_e": -0.02, "bader_charges_e": {"Rh1": 0.49, "C2": -0.09, "C5": -0.11, "C8": -0.1, "C11": -0.13, "C14": -0.08, "C16": -0.08, "C18": -0.11, "C20": -0.1, "C22": -0.11}, "work_function_eV": {"the_layer_alone": 3.48, "with_it": 3.37}, "wavenumbers_cm-1": "30 33 45 49 74 77 85 97 154 169 227 240 310 315 333 412 421 484 512 574 578 728 747 771 780 798 800 807 814 824 875 888 895 910 930 961 962 988 992 1007 1041 1054 1102 1182 1184 1190 1197 1250 1332 1345 1396 1415 1423 1427 1471 1485 2980 3004 3009 3023 3058 3072 3088 3090 3103 3104 3115 3138 3153", "to_the_nearest_spectators_Å": ["H13–H(l) 2.20", "H21–H(l) 2.26", "C11–H(l) 2.60"], "structure_Å": "Rh1 0.00 0.00 3.90; C2 1.54 0.78 5.15; H3 1.27 1.73 5.61; H4 1.85 0.01 5.86; C5 2.01 0.73 3.82; H6 2.10 1.65 3.24; H7 2.71 -0.05 3.51; C8 -0.88 1.93 3.93; H9 -0.27 2.67 4.46; H10 -1.91 1.88 4.28; C11 -0.56 1.59 2.59; H12 0.29 2.06 2.08; H13 -1.36 1.26 1.92; C14 -1.64 -1.30 4.80; H15 -2.40 -0.91 5.47; C16 -0.39 -1.83 5.19; H17 -0.02 -1.93 6.20; C18 0.32 -2.22 3.99; H19 1.31 -2.69 3.98; C20 -0.51 -1.96 2.87; H21 -0.31 -2.22 1.83; C22 -1.70 -1.33 3.37; H23 -2.54 -0.99 2.75; H(l) -1.18 -0.53 0.66; H(l) 1.91 -2.62 1.71; H(l) -1.45 3.37 0.92"}, "notes": ["Rh(C2H4)2(Cp)* is bound differently on the clean face (Rh to 5 Rh; C to 1 Rh (×5)), so the two faces' values are of unlike states."], "doubts": ["Some of these results are doubtful; see the notes after them."], "notes_on_the_results": {"doubts": ["Rh(C2H4)2(Cp)* on the clean face has a ring that lies on the slab, and holds its Rh by only one carbon, so it's well on the way to splitting.", "In rev-vdW-DF2 3 of 4 starts of Rh(C2H4)2(Cp)* on the clean face didn't stay as they were. The lowest of those became Rh(C2H4)* + (Cp)* + C2H4*, 1.59 eV below the given state, which may be short-lived."]}, "run_times": ["a search for a fragment's layers with the learned potential PET-MAD (200 atoms): 6,459 s on 16 vCPUs (Intel Xeon).", "anneals by molecular dynamics, and relaxations with a learned potential, and not DFT (148 atoms): 104 s on one shared H100.", "relaxations with a learned potential, and not DFT, 2 runs (148 to 171 atoms): 1 to 2 s each on one shared H100.", "rev-vdW-DF2 relaxation of a slab in our DFT code, 9 runs (148 to 171 atoms): 178 to 2,770 s each on 16 vCPUs (AMD EPYC, Intel Xeon).", "rev-vdW-DF2 single point on a slab in our DFT code, with a search for lower electronic states, 5 runs (148 to 171 atoms): 104 to 732 s each on 16 vCPUs (AMD EPYC).", "a search for a fragment's poses with the learned potential PET-MAD (143 atoms): 2,230 s on 16 vCPUs (AMD EPYC).", "a search for a fragment's poses among spectators with the learned potential PET-MAD (171 atoms): 2,550 s on 16 vCPUs (AMD EPYC).", "a search for spectators' places around a held fragment with the learned potential PET-MAD (171 atoms): 314 s on 16 vCPUs (Intel Xeon).", "r²SCAN+rVV10 single point on a slab in our DFT code, with a search for lower electronic states, 3 runs (148 to 171 atoms): 378 to 1,303 s each on 16 vCPUs (Intel Xeon).", "optB88-vdW single point on a slab in our DFT code, with a search for lower electronic states, 3 runs (148 to 171 atoms): 113 to 132 s each on 16 vCPUs (AMD EPYC, Intel Xeon).", "RPBE single point on a slab in our DFT code, with a search for lower electronic states, 3 runs (148 to 171 atoms): 94 to 137 s each on 16 vCPUs (AMD EPYC, Intel Xeon).", "rev-vdW-DF2 force constants of an adsorbate by finite differences in our DFT code, 4 runs (171 atoms): 2,068 to 3,890 s each on 16 vCPUs (AMD EPYC, Intel Xeon).", "rev-vdW-DF2 relaxation with a molecule's height held in our DFT code, with the learned potential PET-MAD choosing the steps, 2 runs (171 atoms): 911 to 2,197 s each on 16 vCPUs (AMD EPYC, Intel Xeon)."]}